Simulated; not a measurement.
{"formula": "RbCaIBr2", "space_group": "P4mm", "property": "effective masses", "method": {"name": "r²SCAN+rVV10 without spin–orbit coupling or phonons, as the bare bands' conductivity masses, averaged over each edge's carriers at 300 K", "program": "The DFT code and BoltzTraP2 26.3.1", "known_error": "In our tests against HSE06 with spin–orbit coupling, r²SCAN's mean masses were 8% off for the electrons of 12 semiconductors and 13% off for the holes of nine, which were mostly too light."}, "notes": ["A carrier's mass is the harmonic mean over directions.", "The distance to the next band is the least at one k-point, among the states within 0.1 eV of the edge.", "Spin–orbit coupling on its heavy atoms can change the masses markedly.", "Spin–orbit coupling splits a degenerate valence top, and can make the holes' density-of-states mass lighter.", "The remaining notes are on the crystal's structure and ground state.", "The gap of a halide in r²SCAN+rVV10 is typically 25 to 35% too narrow, by our tests.", "With spin–orbit coupling a gap in r²SCAN+rVV10 is usually too narrow, so it needn't be nearer the real one than the gap without."], "values": {"electron_mass_mₑ": 0.39, "electron_masses_by_direction_mₑ": {"in the ab plane": 0.38, "along c": 0.41}, "electron_density_of_states_mass_mₑ": 0.37, "effective_density_of_conduction_states_at_300_K_per_cm3": 5.8e+18, "conduction_bottom_at": "Γ", "distance_to_the_next_conduction_band_eV": 0.28, "hole_mass_mₑ": 1.7, "hole_masses_by_direction_mₑ": {"in the ab plane": 3.5, "along c": 0.84}, "hole_density_of_states_mass_mₑ": 6.2, "effective_density_of_valence_states_at_300_K_per_cm3": 3.8e+20, "valence_top_at": "A", "distance_to_the_next_valence_band_eV": 0.0}, "structure": {"cell": {"a": 5.627, "c": 6.216}, "sites": [["Rb", "1a", 0, 0, 0], ["Ca", "1b", 0.5, 0.5, 0.4], ["I", "1b", 0.5, 0.5, 0.8943], ["Br", "2c", 0.5, 0, 0.3755]], "relaxed_in": "r²SCAN+rVV10", "starting_structure": "a calculated one, made by putting other elements into a structure from the Materials Project or the Crystallography Open Database and relaxing it with the learned potential PET-OMat"}, "ground_state": {"method": "r²SCAN+rVV10", "program": "dft", "energy_above_hull_meV_per_atom": 46, "magnetic_order": "none"}, "notes_on_the_results": {"notes": ["Two bands meet at the valence top, to within 5 meV."]}, "run_times": {"this_property": ["r²SCAN+rVV10 single point with band energies, 2 runs (5 atoms, 48 k-points): 13 s (bands at 29 k-points) and 16 s (bands at 39 k-points) on 4 vCPUs (Intel Xeon).", "r²SCAN+rVV10 single point with band energies, 4 runs (5 atoms, 48 k-points): from 7 s (bands at 252 k-points) to 28 s (bands at 320 k-points) on 16 vCPUs (Intel Xeon), summing to 56 s.", "BoltzTraP2, band interpolation and Boltzmann transport (5 atoms, 7 bands, 480 irreducible k-points): 13 s on 4 vCPUs (AMD EPYC).", "Together these used 18 vCPU-minutes."]}}